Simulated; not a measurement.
{"formula": "Zr5Ge4", "space_group": "P4_12_12", "property": "vacancy", "of": {"defect": "Ge vacancy", "site": ["Ge", "8b", 0.1408, 0.799, 0.9218], "charge": 0}, "method": {"name": "r²SCAN supercell, relaxed in a fixed cell", "program": "dft", "known_error": "In 25 pure metals the vacancy's energy was 0.3 eV from the measured one on average and up to 1.1 eV off; no alloy or metallic compound was checked, and of magnetic compounds only two oxides, whose O vacancies were 0.3 and 0.9 eV too high."}, "notes": ["It is in a supercell of 72 atoms that repeats every 10.3 Å.", "In the compound the chemical potential of Ge is at most its element's, and wherever it is lower, the vacancy costs less by as much.", "An element's sites are numbered in the order in which the structure lists them."], "caution": "The crystal's structure or ground state is in some doubt; see the notes after the results.", "values": {"formation_energy_with_its_atom_put_in_its_element_eV": 3.37, "the_same_with_no_atom_moved_eV": 3.67, "element_as": "Ge (space group Fd-3m)", "change_of_net_moment_muB": 0.0}, "structure": {"cell": {"a": 7.259, "c": 13.199}, "sites": [["Zr", "4a", 0.1714, 0.1714, 0], ["Zr", "8b", 0.0009, 0.3448, 0.2191], ["Zr", "8b", 0.0017, 0.8462, 0.1231], ["Ge", "8b", 0.0394, 0.3022, 0.8162], ["Ge", "8b", 0.1408, 0.799, 0.9218]], "relaxed_in": "r²SCAN", "starting_structure": "a calculated one from the Materials Project"}, "ground_state": {"method": "r²SCAN", "program": "dft", "energy_above_hull_meV_per_atom": 0, "magnetic_order": "none"}, "notes_on_the_results": {"notes": ["Of the sites that DFT relaxed, the cheapest is Ge2.", "Relaxing moves the nearest atoms: 8 Zr by between 0.17 Å inwards and 0.14 Å outwards; 1 Ge by 0.02 Å inwards.", "A learned potential (PET-OMat) gave DFT its first guesses, and found no other low minimum by pushing the atoms around this vacancy. Also relaxed: Ge1, 0.04 eV higher (its largest move is Zr's 0.17 Å).", "The remaining notes are on the crystal's structure and ground state.", "Learned potentials relaxed some other structures of this formula and put them higher, and DFT didn't calculate them, so one may still be lower."]}, "run_times": {"this_property": ["The learned potential PET-OMat, relaxations of a supercell with a vacancy (71 atoms, 2 defect positions): 65 s on 16 vCPUs (AMD EPYC).", "r²SCAN relaxation in a fixed cell, 3 runs (18 k-points): from 2.0 min (72 atoms, 4 steps) to 2.8 min (71 atoms, 5 steps) on 16 vCPUs (AMD EPYC), summing to 7.0 min.", "r²SCAN single point, 8 runs (71 atoms): from 89 s (18 k-points) to 5.7 min (18 k-points, spin-polarised) on 16 vCPUs (AMD EPYC), summing to 35 min.", "r²SCAN single point, 2 runs (36 atoms): 34 s (36 k-points) and 2.9 min (192 k-points) on 4 vCPUs.", "Together these used 12 vCPU-hours.", "Its runs, timed or not, include those on the perfect crystal, but not any shared ones behind its element's energy."]}}